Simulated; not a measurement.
{"formula": "Y3Fe5O12", "space_group": "Ia-3d", "property": "refractive index and optical absorption", "method": {"name": "r²SCAN+U by independent particles, moved to HSE06's gap, without excitons, local fields, phonons or spin–orbit coupling", "program": "dft", "known_error": "We have no test on magnets, and in our tests on 54 other crystals with direct gaps over 1.2 eV, it missed the refractive index measured below the gap by 3% on average."}, "notes": ["In a magnet one shift for all transitions is crude, and those within an ion's own shell, which colour many such crystals, are missing.", "The onsets share the error of HSE06's gap. In our tests on 44 magnetic insulators of 3d metals, HSE06 missed the measured gap, mostly an edge of absorption, by 0.7 eV on average, and was usually too wide.", "The remaining notes are on the crystal's structure and ground state.", "In our tests on oxides, the gap in r²SCAN with a U missed measured ones by 0.5 eV on average, and was about as often too wide as too narrow.", "r²SCAN+U can choose the wrong magnetic order, or give one to a crystal that really has none."], "values": {"refractive_index_at_long_wavelengths": 2.09, "electronic_permittivity": 4.37, "refractive_index_at_589_nm": 2.16, "abbe_number": 20, "onset_of_direct_absorption_at_1_per_μm_eV": 3.88, "onset_above_band_gap_eV": 0.65, "onset_of_direct_absorption_at_10_per_μm_eV": 4.14, "direct_absorption_at_589_nm_per_μm": 0, "efficiency_of_an_ideal_solar_cell_0.5_μm_thick_by_direct_absorption_percent": 0.1}, "measured": ["The measured refractive index is 2.168, for light of 3.0 μm, by minimum deviation, on a single crystal (Johnson and Walton, British Journal of Applied Physics, 1965).", "An index that is measured with visible or near-infrared light lies above its long-wavelength limit, and the more so the nearer the light is to the gap.", "Measured: electronic permittivity 5 (garnet, approximate value).", "Measured: electronic permittivity 4.84 (garnet).", "Measured: refractive index 2.22 (single crystal, at 1153 nm).", "Measured: refractive index 2.2 (garnet, single crystal, at 1310 nm)."], "structure": {"cell": {"a": 12.394}, "sites": [["Y", "24c", 0.125, 0, 0.25], ["Fe", "16a", 0, 0, 0], ["Fe", "24d", 0.375, 0, 0.25], ["O", "96h", 0.0268, 0.0568, 0.6507]], "relaxed_in": "r²SCAN+U (U = 2.5 eV on Fe)", "starting_structure": "a measured one from the Crystallography Open Database"}, "ground_state": {"method": "r²SCAN+U", "program": "dft", "energy_above_hull_meV_per_atom": 0, "magnetic_order": "ferrimagnetic"}, "notes_on_the_results": {"notes": ["Every transition is moved up by 1.00 eV, which makes the least direct gap 3.35 eV, as in HSE06. The band gap in HSE06 is 3.24 eV, and without a phonon or the flip of a spin nothing is absorbed between the two.", "The transition across r²SCAN+U's least direct gap, at Γ, is forbidden or nearly so: its Kane energy 2|p|²/m is under 0.01 eV. The first transition at that point whose mean Kane energy is 1 eV or more lies 0.54 eV higher.", "Direct absorption that is under 1 per μm, but can still matter in a thick piece, begins at the least direct gap of 3.35 eV.", "Up to 10 eV, the mean ε₂, smoothed by 0.1 eV, has peaks of 4.6 at 5.4 eV and 4.1 at 6.4 eV.", "The remaining notes are on the crystal's structure and ground state.", "The crystal's relaxation began in space group R-3 with 80 atoms in the primitive cell, and ended within 0.03 Å of the higher symmetry of space group Ia-3d."]}, "run_times": {"this_property": ["HSE06 single point (80 atoms, 2×2×2 k-mesh, spin-polarised): 1.9 min on 32 vCPUs (Intel Xeon).", "r²SCAN+U single point with independent-particle optics (80 atoms, 4×4×4 k-mesh, 754 bands, k·p interpolation between the k-points, spin-polarised): 6.5 min on 16 vCPUs (Intel Xeon).", "r²SCAN+U single point with independent-particle optics (80 atoms, 4×4×4 k-mesh, 1 k-point for the optics, 268 empty bands, spin-polarised): 9.4 min on 16 vCPUs (Intel Xeon).", "Together these used 5.2 vCPU-hours."]}}